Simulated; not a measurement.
{"formula": "Mn(CO3)2", "space_group": "P2_1/c", "property": "relaxed structure and formation energy", "method": {"name": "r²SCAN+U (U = 1.7 eV on Mn)", "program": "dft", "known_error": "On oxides and halides with a U in our tests, it missed measured formation enthalpies by 0.03 eV per atom and volumes by 1% on average. Its competing phases and elements may have used one too. Put on one zero, their energies agreed within 0.13 meV per atom in nine of ten, but about one magnetic run in fifty ended in another state."}, "notes": ["The hull is built from a list of measured and predicted phases of these elements, in the same method. Most of those were relaxed by a learned potential and then loosely by DFT, which in a few left the potential's cell as it was.", "The energies of the metals with a U, and of O₂, F₂ and Cl₂, each have a shift that is fitted to measured formation enthalpies.", "A label such as O1 counts that element's sites, in the structure's order.", "The formation energy is relative to Mn's fitted energy, graphite and O₂'s fitted energy.", "In our tests on oxides, the gap in r²SCAN with a U missed measured ones by 0.5 eV on average, and was about as often too wide as too narrow.", "r²SCAN+U can choose the wrong magnetic order, or give one to a crystal that really has none."], "structure": {"cell": {"a": 4.507, "b": 5.295, "c": 8.779, "beta": 120.33}, "sites": [["Mn", "2a", 0, 0, 0], ["C", "4e", 0.3509, 0.2444, 0.3473], ["O", "4e", 0.0764, 0.2696, 0.3541], ["O", "4e", 0.354, 0.7096, 0.5161], ["O", "4e", 0.3409, 0.1628, 0.208]], "relaxed_in": "r²SCAN+U (U = 1.7 eV on Mn)", "before_relaxation": {"source": "a calculated one from the Open Quantum Materials Database", "space_group": "P2_1/c", "cell": {"a": 4.512, "b": 5.591, "c": 8.388, "beta": 121.65}, "sites": [["Mn", "2a", 0, 0, 0], ["C", "4e", 0.3758, 0.2225, 0.3733], ["O", "4e", 0.0965, 0.2438, 0.3775], ["O", "4e", 0.3307, 0.6998, 0.4886], ["O", "4e", 0.3761, 0.1081, 0.2406]]}}, "values": {"formation_energy_eV_per_atom": -1.538, "energy_above_hull_meV_per_atom": 50, "band_gap_eV": 1.84, "gap_is_direct": false, "least_direct_gap_eV": 1.94, "density_g_per_cm3": 3.21, "volume_Å3_per_atom": 10.05, "magnetic_order": "ferromagnetic", "kind_of_order_is_decided_in_this_method": true, "net_moment_μB_per_formula_unit": 3.0, "dimensions_of_bonding": 3, "is_polar": false, "nearest_neighbours_Å": {"C–O": 1.28, "Mn–O": 1.89}, "neighbours": {"Mn": "6 O (2 at 1.89, 2 at 1.90 and 2 at 1.92 Å) [MnO₆ octahedron]", "C": "3 O (2 at 1.28 and 1 at 1.29 Å)", "O1": "1 C at 1.28 Å and 1 Mn at 1.92 Å (C–O–Mn 127°)", "O2": "1 C at 1.29 Å and 1 Mn at 1.89 Å (C–O–Mn 128°)", "O3": "1 C at 1.28 Å and 1 Mn at 1.90 Å (C–O–Mn 134°)"}, "lowest_mixture_of_other_formulas": [{"formula": "CO2", "space_group": "Pa-3", "share_of_atoms": 0.667, "formation_energy_eV_per_atom": -1.463, "structure_is_from": "the Materials Project"}, {"formula": "MnO2", "space_group": "P4_2/mnm", "share_of_atoms": 0.333, "formation_energy_eV_per_atom": -1.836, "structure_is_from": "the Materials Project"}], "energy_above_that_mixture_meV_per_atom": 50}, "measured": ["Measured on MnC2O6 (C2/c): volume 14.68 Å³/atom (diffraction)."], "notes_on_the_results": {"notes": ["DFT reaches this structure both by itself and after a learned potential has taken the relaxation's first steps. No distortion of lower symmetry was looked for, except any that an order of spins or orbitals brings, so the crystal may be unstable against one.", "Through its 6 O, Mn shares corners with 6 C. Through its 3 O, C shares corners with 3 Mn.", "Another structure of this formula, one from the Materials Project in space group R-3, lies 17 meV per atom above the crystal.", "Occupations of the d shells' natural orbitals, out of 1 for each spin, with U = 1.7 eV on Mn: Mn, majority 0.99 × 3, 0.51, 0.49 and minority 0.30 × 2, 0.13, 0.11, 0.09.", "The band gap is indirect, from a point near k = (0.16, 0, −0.04) to the zone-boundary point k = (0.5, 0, 0). Both edges of the gap belong to the majority spin. The least direct gap within one spin lies at a point near k = (0.34, 0, 0.06). Here k is in the reciprocal axes of the conventional cell."]}, "run_times": {"relaxation_and_ground_state": ["The learned potential PET-OMat, first guess at the structure, which DFT may not use (18 atoms): 10 s on 4 vCPUs (AMD EPYC).", "r²SCAN+U single point, 6 runs (18 atoms): from 8 s (60 k-points, light settings) to 14 s (64 k-points, spin-polarised, light settings) on 4 vCPUs (AMD EPYC), summing to 74 s.", "r²SCAN+U single point, 11 runs (spin-polarised): from 6 s (18 atoms, 60 k-points, light settings) to 39 s (36 atoms, 112 k-points) on 16 vCPUs (AMD EPYC), summing to 3.0 min.", "r²SCAN+U relaxation, 3 runs (18 atoms, spin-polarised): from 15 s (48 k-points, 8 steps) to 33 s (224 k-points, 6 steps) on 16 vCPUs (AMD EPYC), summing to 63 s.", "r²SCAN+U single point with band energies, 4 runs (18 atoms, 224 k-points, spin-polarised): from 15 s (bands at 10 k-points) to 35 s (bands at 121 k-points) on 16 vCPUs (AMD EPYC), summing to 82 s.", "Together these used 93 vCPU-minutes."]}}